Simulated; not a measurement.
{"formula": "AgInO2", "space_group": "R-3m", "property": "barrier to an ion's migration", "of": {"ion": "Ag", "charge": 1, "mechanism": "interstitial", "path": "the easiest"}, "method": {"name": "r²SCAN in a supercell, on paths from nudged elastic bands in the learned potential PET-MAD", "program": "The DFT code, with UPET 0.3.1 and ASE 3.30 for the paths", "known_error": "For insulators' own interstitials we have compared only four barriers with measurements, and plain r²SCAN was 0.2 to 0.4 eV too low for F in three fluorites, and 0.06 for Ag in AgBr."}, "notes": ["The barrier is the least energy, above the lowest form of one isolated interstitial, at which the hops that were found join into an endless path. The energy to make the interstitial, its binding to other defects, and zero-point motion are left out.", "The supercell has 64 atoms and repeats every 9.9 Å, with the crystal's lattice held. The interstitial is made by adding Ag⁺, against a uniform background charge, so no polaron goes with it.", "The potential's own values and the hops' lengths come from structures that the learned potential PET-MAD relaxed and DFT didn't. The potential was trained on r²SCAN, and has no notion of charge.", "Fixed settings of the search for hops, unless a run says otherwise: BFGS relaxes the defect's forms to 0.015 eV/Å or for 150 steps, whichever comes first. A band starts with 5 to 9 images between its ends, and has springs of 1 eV/Å² and the improved tangent. FIRE moves it to 0.3 eV/Å or for 25 steps, and then, with its top image climbing and looser limits for the others, to 0.04 eV/Å or for 80 steps. A band that passes a resting place is split there. A top image that hasn't settled is then moved on its own, by BFGS. A hop is given up if its ends relax to other places, if over 0.12 eV/Å is left on its top image, or if an atom jumps over 2.2 Å between images. In a larger cell BFGS relaxes each form and saddle to 0.01 eV/Å or for 110 steps, with a saddle kept from moving along its band. Any band still running 120 minutes into the search is stopped, and so is any relaxation at 180 minutes.", "Fixed settings of DFT's correction of a hop: it takes up to 10 quasi-Newton steps, which start from the potential's force constants and move no atom over 0.2 Å. They end once the next is predicted to change the energy by under 0.02 eV, or 0.06 after the last that is allowed, and that change is added. A saddle whose first forces reach 0.15 eV/Å (rms) is also tested by a step off it, if any step is left.", "The remaining notes are on the crystal's structure and ground state.", "r²SCAN puts Cu's and Ag's filled d levels too high, so such a compound's gap is typically 0.8 to 1.5 eV too narrow, and can close."], "caution": "Some of these results are doubtful; see the notes after them.", "values": {"barrier_eV": 0.02, "path_crosses_the_crystal": "in the ab plane", "hops_calculated_in_DFT": [{"between": "form B and form A", "length_Å": 1.27, "direction": "along ⟨1 −1 0⟩", "saddle_above_the_lowest_form_eV": 0.02}], "energy_above_the_lowest_form_eV": {"form B": 0.0, "form A": 0.02}, "by_the_learned_potential_alone": {"barrier_without_size_correction_eV": 0.03, "energies_along_the_limiting_hop_without_size_correction_eV": [0.03, 0.03, 0.02, 0.02, 0.01, 0.0, 0.0]}}, "structure": {"cell": {"a": 3.284, "c": 18.951}, "sites": [["Ag", "3a", 0, 0, 0], ["In", "3b", 0, 0, 0.5], ["O", "6c", 0, 0, 0.11]], "relaxed_in": "r²SCAN", "starting_structure": "a measured one from the Crystallography Open Database"}, "ground_state": {"method": "r²SCAN", "program": "dft", "energy_above_hull_meV_per_atom": 0, "magnetic_order": "none"}, "notes_on_the_results": {"notes": ["As the potential relaxes it in this supercell, without DFT, the interstitial can rest in several forms. Form A is at (0.00, 0.00, 0.31), with 3 O at 2.52 Å, 3 more O at 3.14 Å and 4 In at 3.35 to 3.50 Å. Form B, which is 0.03 eV higher, is a pair of Ag atoms 2.61 Å apart, in place of one on a site of Ag.", "The limiting hop runs uphill nearly all the way, so the barrier is the interstitial's own energy at its upper end, from which it has next to no barrier against falling back. For the lowest interstitial, the limiting saddle and the other form, DFT's energy is that of a structure which the potential relaxed and DFT didn't, since DFT's forces on it were already small.", "The barrier isn't corrected for the strain between the defect and its periodic copies, which is often worth 0.1 eV. The potential's correction, from a cell of 256 atoms (16.4 Å), wasn't applied, since it would cancel over half of the barrier: it is −0.08 eV, on structures that the potential relaxed and DFT didn't.", "In the potential the limiting hop only rises, with no saddle, so its top is the interstitial at its upper end.", "On the potential's interstitial and saddle, r²SCAN found forces of 0.05 eV/Å (rms), so small that the energy to be gained by relaxing was only estimated.", "No barrier is given for all three directions, since the search in the learned potential failed to reach the saddle of a hop that may decide the barrier, and a second search, in PET-OMat, gave no sound path either.", "In the supercell the potential has 0.03 eV for the saddle that limits its own easiest path, and on the same structures, with no atom moved, a second potential, PET-OMat, has −0.02 eV.", "The search follows a limited number of forms and hops, and can miss a lower path. Of 32 candidate hops, 17 were followed to a saddle, and 6 of those proved to be several hops in a row."]}, "run_times": {"this_property": ["The learned potential PET-MAD, relaxations and nudged elastic bands for an interstitial's hops (65 atoms, at least 17 paths, minima and saddles relaxed again with 257 atoms): 99 min on 16 vCPUs (AMD EPYC).", "The learned potential PET-MAD, finite-difference Hessian to precondition DFT's steps, 3 runs (65 atoms): 35 to 41 s each on 4 vCPUs (Intel Xeon), summing to 1.9 min.", "r²SCAN single point, 3 runs (65 atoms, 4 k-points, charged cell): 25 to 35 s each on 4 vCPUs (AMD EPYC), summing to 93 s.", "Together these used 27 vCPU-hours."]}}